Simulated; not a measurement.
{"formula": "LaPd4In2Al", "space_group": "R-3m", "property": "plasma frequency and Fermi velocity", "method": {"name": "r²SCAN", "program": "The DFT code and BoltzTraP2 26.3.1", "known_error": "In our tests on 28 metals, its plasma frequencies missed the measured ones by 13% in the median and were mostly too high, most of all in the magnets Fe and FeSn, at 1.7 and 2.6 times the measured."}, "notes": ["BoltzTraP2 interpolated the bands from 391 irreducible k-points. The sums over the Fermi surface are at 300 K, without spin–orbit coupling. The plasma frequency is Drude's, unscreened. All electrons are taken to have one mean free path λ, which isn't calculated. Correlations that make electrons heavier are left out."], "structure": {"cell": {"a": 4.498, "c": 26.529}, "sites": [["La", "3a", 0, 0, 0], ["Pd", "6c", 0, 0, 0.137], ["Pd", "6c", 0, 0, 0.4045], ["In", "6c", 0, 0, 0.2413], ["Al", "3b", 0, 0, 0.5]], "relaxed_in": "r²SCAN", "starting_structure": "a calculated one from the Alexandria database"}, "values": {"plasma_frequency_eV": 5.2, "rms_fermi_velocity_1e5_m_per_s": 6.38, "resistivity_times_mean_free_path_1e-16_ohm_m2": 12.4, "lowest_plasma_frequency_eV": 3.68, "highest_plasma_frequency_eV": 5.81, "resistivity_times_mean_free_path_along_best_axis_1e-16_ohm_m2": 9.86, "resistivity_times_mean_free_path_along_worst_axis_1e-16_ohm_m2": 26.2}, "ground_state": {"method": "r²SCAN", "program": "dft", "energy_above_hull_meV_per_atom": 76, "magnetic_order": "none"}, "notes_on_the_results": {"notes": ["The plasma frequency is 5.81 eV in the ab plane and 3.68 along c, with a root mean square of 5.20. On their own k-mesh, these sums have 0.49 states per eV and atom at the Fermi level.", "The resistivity times λ is 9.86 × 10⁻¹⁶ Ω m² in the ab plane and 26.2 along c, with a harmonic mean of 12.4."]}, "run_times": {"this_property": ["r²SCAN single point with band energies (8 atoms, 338 k-points, bands at 60 k-points): 19 s on 4 vCPUs (Intel Xeon).", "r²SCAN single point with band energies, 4 runs (8 atoms, 338 k-points): from 8 s (bands at 144 k-points) to 22 s (bands at 320 k-points) on 16 vCPUs (Intel Xeon), summing to 62 s.", "BoltzTraP2, band interpolation and Boltzmann transport, 3 runs (8 atoms, 6 bands): from 10 s (144 irreducible k-points) to 13 s (60 irreducible k-points) on 4 vCPUs (AMD EPYC), summing to 34 s.", "Together these used 20 vCPU-minutes."]}}